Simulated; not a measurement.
{"formula": "MgBeO2", "space_group": "Pna2_1", "property": "point defect", "of": {"defect": "Mg vacancy"}, "method": {"name": "HSE06 supercell at one k-point, with the atoms held where r²SCAN left them after a search in PBEsol, and corrected for its size", "program": "VASP 6.6.1, with our DFT code for the band gap and the permittivities, and pydefect 0.10.1 for the correction", "known_error": "This sort of defect wasn't checked systematically, but donors' levels deeper than 0.1 eV were 0.3 eV from measured ones on average, and anion vacancies' 0.5 eV; it binds localised holes less deeply than our study in r²SCAN, by up to 2 eV in the widest gaps."}, "notes": ["Charges from +4 to −2 were calculated, in a supercell of 128 atoms whose images lie 11.1 Å apart. There, at one mean-value k-point, away from Γ, VASP relaxed 59 defect structures with PBEsol, and then, with r²SCAN, the best at each charge that the defect held. A relaxation stops, often at its first step in the second functional, once it is predicted to gain under 4 meV more in the first or 8 meV in the second, and that gain is counted. One that runs out of steps may have up to 50 meV left. The size correction (after Kumagai and Oba) uses a static permittivity of 6.5 to 7.8 by axis.", "Only the nearest neighbours are listed, so longer bonds may be left out.", "The remaining notes are on the crystal's structure and ground state.", "The gap in r²SCAN is typically 20 to 30% too narrow, by our tests."], "caution": "Some of these results are doubtful; see the notes after them.", "structure": {"cell": {"a": 5.135, "b": 6.017, "c": 4.679}, "sites": [["Mg", "4a", 0.099, 0.1213, 0], ["Be", "4a", 0.0703, 0.6247, 0.0152], ["O", "4a", 0.0468, 0.5982, 0.3634], ["O", "4a", 0.1083, 0.1504, 0.4261]], "relaxed_in": "r²SCAN", "starting_structure": "a calculated one from the Alexandria database"}, "values": {"host_band_gap_eV": 6.55, "stable_charges": null, "transition_levels": [{"charges": "+3/+2", "above_valence_band_eV": null, "below_conduction_band_eV": null}, {"charges": "+2/+1", "above_valence_band_eV": null, "below_conduction_band_eV": null}, {"charges": "+1/-1", "above_valence_band_eV": null, "below_conduction_band_eV": null}, {"charges": "-1/-2", "above_valence_band_eV": 2.03, "below_conduction_band_eV": 4.53}]}, "ground_state": {"method": "r²SCAN", "program": "our DFT code", "energy_above_hull_meV_per_atom": 103, "magnetic_order": "none"}, "notes_on_the_results": {"notes": ["VASP then ran HSE06 on five of the defect's structures and on the perfect cell, with the atoms held. Those are the states that were stable in r²SCAN or might become so, and the hybrid hasn't tested any other charge. The valence-band top is the perfect cell's highest level, moved by r²SCAN's step from its k-point to the true top, and the gap of 6.6 eV is HSE06's by our DFT code.", "As the Fermi level rises through the gap, the defect's charge seems to go from +3 to +2, then +1, then −1, then −2. (+3/+2) isn't settled, and came out 0.04 eV above the valence-band top and 6.51 eV below the conduction-band bottom. (+2/+1) isn't settled, and came out 1.01 eV above the valence-band top and 5.54 eV below the conduction-band bottom. (+1/−1) isn't settled: at a charge of 0, a further hole may well be held like the one before it, but this method can't show by how much. Whatever that state's energy, the charges +1 and −1 cross 1.35 eV above the valence-band top and 5.21 eV below the conduction-band bottom, so the acceptor level is at least that deep. The charge of +1 may not be stable at all, since the state at a charge of 0 may lie lower. (−1/−2) lies 2.03 eV above the valence-band top and 4.53 eV below the conduction-band bottom.", "Counting from the valence-band top, the study from r²SCAN's energies, in the same gap, has (+3/+2) at 0.14 eV; (+2/+1) at 0.83 eV; (+1/−1) unsettled at 0.95 eV; (−1/−2) at 2.98 eV. That study's energy at a charge of −1 isn't plain r²SCAN's, whose self-interaction tends to spread a carrier. The trapped hole's energy is taken from its orbital, as calculated in the same structure without that carrier. Not all of that study's levels are settled.", "At a charge of −2, its 4 nearest O (at first 1.93 to 2.00 Å away) move about 0.2 Å outwards. At a charge of −1, with one unpaired electron and 76% of the atoms' spin on one O, its 4 nearest O (at first 1.93 to 2.00 Å away) move by 0.1 to 0.3 Å outwards. At a charge of +1, with one unpaired electron and 85% of the atoms' spin on two O, one O atom nearby moves 1.6 Å, into the empty site, and then has 1 O at 1.44 Å. At a charge of +2, one O atom nearby moves 1.8 Å, into the empty site, and then has 2 O at 1.45 to 1.53 Å. At a charge of +3, with one unpaired electron and 70% of the atoms' spin on one O, one O atom nearby moves 2.2 Å, into the empty site, and then has 2 O at 1.47 Å.", "At a charge of +2, HSE06 leaves a force of 1.3 eV/Å, net of any in the perfect cell, on an atom, so that state might gain up to some tenths of an eV by relaxing. With self-interaction taken out, the study in r²SCAN traps a hole 2.98 eV from the valence-band top, at a charge of −1. Methods can differ by half an eV or more on such a carrier, even on one structure.", "At a charge of 0 or above, the vacancy's holes can bond the anions around it in many ways. So further starting structures brought those anions together, or moved one towards the empty site. The most promising new structures, if any, were also relaxed in r²SCAN, and count where it finds them clearly lower. A still lower one isn't ruled out. That near the valence-band top, and at so high a charge, (+3/+2) may not lie in the gap at all, given the error of the correction for the cell's size.", "HSE06 often makes so wide a gap too narrow, by a few tenths of an eV or, in the widest, by over 2 eV, so levels may lie further from one edge or both than is given, and one just inside the true gap may be missed."]}, "run_times": {"this_property": ["Our DFT code, r²SCAN single point (16 atoms, 72 k-points): 13 s on 4 vCPUs (Intel Xeon).", "Our DFT code, HSE06 single point with band energies (16 atoms, 36 k-points, bands at 1 k-point): 20 s on 16 vCPUs (Intel Xeon).", "Our DFT code, r²SCAN single point with band energies (16 atoms, 180 k-points, bands at 4 k-points): 17 s on 4 vCPUs (Intel Xeon).", "Our DFT code, r²SCAN DFPT Γ-point phonons, permittivity and Born charges with their ground state (16 atoms, 72 k-points, further k-points of its own for the field's response): 23 s on 16 vCPUs (AMD EPYC).", "pydefect, finite-size charge corrections, 69 runs: 2 to 5 s each on 4 vCPUs, summing to 3.2 min.", "Its runs, timed or not, include those on the perfect crystal, and the semilocal search for the defect's structures."]}}